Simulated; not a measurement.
{"formula": "Rb2Sr2UO6", "space_group": "C2/m", "property": "refractive index and optical absorption", "method": {"name": "r²SCAN with spin–orbit coupling, by independent particles, with the shift that would give HSE06's gap without the coupling, and without excitons, local fields or phonons", "program": "dft", "known_error": "In our tests it missed 15 measured gaps of compounds of Tl, Pb or Bi by 0.4 eV on average, mostly too low, and eight refractive indices were 4% too high."}, "notes": ["Each transition is smeared by 0.1 eV, which limits how well an onset is placed.", "The remaining notes are on the crystal's structure and ground state.", "Where empty 5f levels set the gap, that in r²SCAN can be far narrower than a hybrid functional's, and we haven't tested it against measurement.", "With spin–orbit coupling a gap in r²SCAN is usually too narrow, so it needn't be nearer the real one than the gap without."], "caution": "Some of these results are doubtful; see the notes after them.", "structure": {"cell": {"a": 6.35, "b": 10.7, "c": 6.878, "beta": 107.79}, "sites": [["Rb", "4g", 0, 0.172, 0], ["Sr", "4h", 0, 0.337, 0.5], ["U", "2c", 0, 0, 0.5], ["O", "4i", 0.2177, 0, 0.3248], ["O", "8j", 0.1952, 0.1459, 0.6696]], "relaxed_in": "r²SCAN", "starting_structure": "a calculated one from the Alexandria database"}, "values": {"refractive_index_at_long_wavelengths": 1.75, "electronic_permittivity": 3.05, "refractive_index_at_589_nm": 1.78, "refractive_index_at_589_nm_by_polarisation": {"perpendicular to the ab plane": 1.73, "along a": 1.79, "along b": 1.81}, "birefringence_at_long_wavelengths": 0.073, "birefringence_at_589_nm": 0.08, "abbe_number": 35, "onset_of_direct_absorption_at_1_per_μm_eV": 4.4, "onset_above_band_gap_eV": 0.51, "onset_of_direct_absorption_at_10_per_μm_eV": 5.36, "direct_absorption_at_589_nm_per_μm": 0, "efficiency_of_an_ideal_solar_cell_0.5_μm_thick_by_direct_absorption_percent": 0.0}, "ground_state": {"method": "r²SCAN", "program": "dft", "energy_above_hull_meV_per_atom": 13, "magnetic_order": "none"}, "notes_on_the_results": {"notes": ["Every transition is moved up by 1.64 eV, which without the coupling would make the least direct gap 4.24 eV, as in HSE06. The coupling narrows r²SCAN's least direct gap by 0.35 eV, to 2.26 eV, which the shift makes 3.89 eV. It narrows r²SCAN's band gap by 0.34 eV, and the same change turns the 4.23 eV in HSE06 into 3.89 eV.", "Direct absorption that is under 1 per μm, but can still matter in a thick piece, begins at the least direct gap of 3.89 eV.", "Some polarisation reaches 1 per μm at 4.37 eV, and at 4.52 eV all of them do, a spread of 0.15 eV. The first polarisation lies along b and the last at 21° from c, 90° apart.", "Up to 11 eV, the mean ε₂, smoothed by 0.1 eV, has peaks of 2.3 at 5.7 eV, 1.9 at 6.8 eV, 4.3 at 7.8 eV and 3.2 at 8.8 eV.", "Without the coupling, by the same functional and shift, absorption would reach 1 per μm at 5.01 eV, which is 0.78 eV above its band gap of 4.23 eV; the spread between polarisations would be 0.25 eV; the index at 589 nm would be 1.78; the Abbe number would be 35.2; a film's efficiency would be 0.0%.", "With an empty 5f shell, the real absorption can begin far under HSE06's gap. UO₃'s begins about 1 eV under it (Wei et al., Chem. Sci. 16, 6744, 2025), and uranyl salts absorb from 2.5 eV (Skrodzki et al., Sci. Rep. 8, 11629, 2018), though our HSE06 gives UO₂F₂ a gap of 5.0 eV. r²SCAN misplaces the f levels of uranium, so the transitions from or to them are unreliable."]}, "run_times": {"this_property": ["r²SCAN single point (11 atoms, 45 k-points): 12 s on 4 vCPUs (Intel Xeon).", "HSE06 single point with band energies (11 atoms, 45 k-points, bands at 7 k-points): 2.2 min on 16 vCPUs (Intel Xeon).", "r²SCAN+SOC single point with band energies (11 atoms, 45 k-points, with a search for the band edges over many further k-points): 17 s on 16 vCPUs (Intel Xeon).", "r²SCAN+SOC single point with independent-particle optics (11 atoms, 84 k-points, 2,268-point k-mesh for the optics, 132 empty bands): 30 min on 32 vCPUs (Intel Xeon).", "r²SCAN single point with independent-particle optics (11 atoms, 84 k-points, 2,268-point k-mesh for the optics, 110 bands): 1.8 min on 16 vCPUs (Intel Xeon).", "r²SCAN single point with independent-particle optics (11 atoms, 84 k-points, 110 bands, k·p interpolation between the k-points): 1.8 min on 4 vCPUs (Intel Xeon).", "Together these used 18 vCPU-hours."]}}